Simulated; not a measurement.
{"material": "Nb3Bi", "space_group": "Pm-3n (223)", "method": "Plane-wave PAW DFT in our DFT code, on a perfect, fully ordered crystal, which may really be disordered, or stable only at another pressure or temperature. The main method, r²SCAN, relaxed it at 0 K within its space group, and searched its primitive cell for a lower electronic or magnetic state. Its Fermi surface is in r²SCAN, PBEsol, LAK (the meta-GGA of Lebeda, Aschebrock and Kümmel), HSE06 and r²SCAN with spin–orbit coupling, all from that structure and any moments, with no further search. Spin–orbit coupling is left out unless it's named. The interpolated bands were cut into sheets at a row of energies, for a thermal mean at 295 K, and Chambers's formula was summed over the electrons' semiclassical orbits on them, without magnetic breakdown. Except in any section on phonons, the scattering isn't calculated. Every state is assumed to have either the same mean free path λ or the same relaxation time, whose size then cancels from the weak-field Hall coefficient. In r²SCAN with spin–orbit coupling the sheets are the program's coarser ones, since the run with the usual ones failed. The Hall tensors for assumed scattering in r²SCAN, PBEsol, LAK, HSE06 and r²SCAN with spin–orbit coupling, at 295 K, and any bands' parts of them, come instead from further runs, in which our own code summed the weak-field limit of Chambers's formula over the sheets' triangles, with no orbits. Those sheets were cut at the usual accuracy. In r²SCAN, LAK, HSE06 and r²SCAN with spin–orbit coupling that sum took a denser row of energies, since its terms change sharply with energy.", "definitions": "The Hall tensor R is that of E = (R B) × J, and is negative for electrons. Its mean is a third of its trace. The Hall density is 1/|eR|, from that mean, and counts the carriers only for a single round pocket. ρλ is the resistivity times an equal path, and its mean is that of the mean conductivity. The Hall mobility is the size of the mean R over the mean resistivity, so in an anisotropic metal it mixes directions. It's left out where the anisotropy is extreme, or puts it above the mobility for every choice of axes. The ballistic conductance is per area of the named plane. x lies along a, y in the plane of a and b, and z at right angles to both.", "tests": "Our tests, as shares of a Hall tensor's largest component (or of 0.5e-10 m³/C, if that is more), for assumed scattering: in the main method, finer meshes and sheets moved about 4,000 metals' tensors at 0 K by a median 0.3%, about one in 100 by over 10%, and the worst by 56%. Our own sum over the triangles stands in for the orbits where the usual sheets failed, where ρλ differs over tenfold between directions, or where the tensors at 0 and 295 K lie very far apart. In PBEsol, VASP with BoltzTraP2 repeated 131 cells of up to 8 atoms within a median 2.5% for equal paths and 5% for equal times, though a tenth were over about 20% off, and the worst 73%. The finer settings moved the mean transverse magnetoresistance at 100 T nm by a median 0.3% of itself and up to 20%, where it's over 0.001%. HSE06's k-mesh is twice as coarse as the others', and neither it nor the phonons' meshes were tested.", "lab_check": "Our Hall coefficients missed their lab check, which was fixed beforehand for equal paths. In 15 nonmagnetic compounds at room temperature, two of them silicides and none an aluminide, the main method's differed from the measured ones by a median 59%, with one sign wrong, and 5 of 14 elements' signs were wrong too. For equal times the compounds' differed by 57%, with no sign wrong. With the phonons' own scattering they differed by 39%, with no sign wrong, in the 14 that gave a value. Most of the measurements are of films or were read off figures, and three doubtful ones were left out. Other studies of three of our worst misses, which we looked for only afterwards, differ from those used by up to tenfold and lie nearer to ours, so these figures may overstate our errors up to twofold.", "series": ["Crystals in Pm-3n with 6 Nb and 2 X in the primitive cell: Hall coefficients"], "doubts": ["Some of these results are doubtful; see the notes after them."], "with_the_phonons'_scattering": "Its phonons weren't calculated, so its stability is unchecked too.", "Hall_coefficient_at_295_K_for_assumed_scattering_1e-10_m3_C": {"r²SCAN": {"equal_mean_free_paths": 5.17, "equal_relaxation_times": -1.63}, "PBEsol": {"equal_mean_free_paths": 4.39, "equal_relaxation_times": -2.42}, "LAK": {"equal_mean_free_paths": 1.93, "equal_relaxation_times": -5.35}, "HSE06": {"equal_mean_free_paths": 2.62, "equal_relaxation_times": -4.01}, "r²SCAN with spin–orbit coupling": {"equal_mean_free_paths": 5.19, "equal_relaxation_times": 0.183}}, "its_mean_for_equal_paths": {"sign": "All 5 methods with a value have it positive, though they share that assumption.", "range_across_methods_1e-10_m3_C": 3.26, "as_percent_of_their_mean_size": 84.0, "equal_times_give_the_opposite_sign_in": ["r²SCAN", "PBEsol", "LAK", "HSE06"]}, "from_that_mean": {"r²SCAN with spin–orbit coupling": {"sign": "as of holes", "Hall_density_1e22_per_cm3": 1.2, "Hall_density_per_atom": 0.231, "Hall_mobility_for_each_nm_of_path_cm2_V_s": 1.36}}, "by_band_in_r²SCAN_for_equal_paths": {"about": "The bands near the Fermi level, upwards in energy, but for those with next to no part. Two that a screw axis sticks together on a face of the zone count as one.", "bands": [{"percent_of_the_conductivity": 0.0, "part_of_the_mean_Hall_coefficient_1e-10_m3_C": 0.03}, {"percent_of_the_conductivity": 0.1, "part_of_the_mean_Hall_coefficient_1e-10_m3_C": 0.078}, {"percent_of_the_conductivity": 52.6, "part_of_the_mean_Hall_coefficient_1e-10_m3_C": 19.1}, {"percent_of_the_conductivity": 36.4, "part_of_the_mean_Hall_coefficient_1e-10_m3_C": -8.69}, {"percent_of_the_conductivity": 6.6, "part_of_the_mean_Hall_coefficient_1e-10_m3_C": -2.7}, {"percent_of_the_conductivity": 2.2, "part_of_the_mean_Hall_coefficient_1e-10_m3_C": -1.35}, {"percent_of_the_conductivity": 2.1, "part_of_the_mean_Hall_coefficient_1e-10_m3_C": -1.31}]}, "magnetoresistance": {"about": "The rise of the resistivity in a field, in % and to no finer than 0.001, for equal paths. It depends only on the field times the path. A mean is over fields and currents along x, y and z. These values have no lab check.", "transverse_mean": {"r²SCAN": {"100 T nm": 7.0, "1000 T nm": 120.0}, "PBEsol": {"100 T nm": 6.1, "1000 T nm": 110.0}, "LAK": {"100 T nm": 8.4, "1000 T nm": 140.0}, "HSE06": {"100 T nm": 7.9, "1000 T nm": 140.0}, "r²SCAN with spin–orbit coupling": {"100 T nm": 5.9, "1000 T nm": 120.0}}, "longitudinal_mean": {"r²SCAN": {"100 T nm": 2.8, "1000 T nm": 31.0}, "PBEsol": {"100 T nm": 2.5, "1000 T nm": 27.0}, "LAK": {"100 T nm": 3.2, "1000 T nm": 34.0}, "HSE06": {"100 T nm": 3.1, "1000 T nm": 31.0}, "r²SCAN with spin–orbit coupling": {"100 T nm": 2.2, "1000 T nm": 28.0}}}, "Fermi_surface": {"r²SCAN": {"rho_lambda_1e-16_ohm_m2": 35.8, "mean_speed_1e5_m_s": 3.39, "ballistic_conductance_1e15_S_m2": {"(001)": 0.199, "(110)": 0.209, "(111)": 0.215}}, "PBEsol": {"rho_lambda_1e-16_ohm_m2": 33.1, "mean_speed_1e5_m_s": 3.42, "ballistic_conductance_1e15_S_m2": {"(001)": 0.214, "(110)": 0.226, "(111)": 0.235}}, "LAK": {"rho_lambda_1e-16_ohm_m2": 40.6, "mean_speed_1e5_m_s": 3.3, "ballistic_conductance_1e15_S_m2": {"(001)": 0.176, "(110)": 0.185, "(111)": 0.188}}, "HSE06": {"rho_lambda_1e-16_ohm_m2": 39.3, "mean_speed_1e5_m_s": 3.81, "ballistic_conductance_1e15_S_m2": {"(001)": 0.181, "(110)": 0.191, "(111)": 0.195}}, "r²SCAN with spin–orbit coupling": {"rho_lambda_1e-16_ohm_m2": 38.2, "mean_speed_1e5_m_s": 3.18, "ballistic_conductance_1e15_S_m2": {"(001)": 0.186, "(110)": 0.196, "(111)": 0.201}}}, "at_0_K": {"Hall_coefficient_1e-10_m3_C": {"r²SCAN": {"equal_mean_free_paths": -11.3, "equal_relaxation_times": -12.5}, "LAK": {"equal_mean_free_paths": -25.8, "equal_relaxation_times": -42.2}}, "largest_change_of_a_component_with_finer_meshes_and_sheets_in_r²SCAN": {"equal_mean_free_paths": {"1e-10_m3_C": 0.033, "percent_of_the_largest_component": 0.3}, "equal_relaxation_times": {"1e-10_m3_C": 0.053, "percent_of_the_largest_component": 0.4}}}, "copper_calculated_likewise": {"Hall_coefficient_at_295_K_1e-10_m3_C": {"with_the_phonons'_scattering": {"r²SCAN": -0.399, "PBEsol": -0.389, "RPBE": -0.477}, "equal_mean_free_paths": {"r²SCAN": -0.357, "PBEsol": -0.358, "LAK": -0.35, "HSE06": -0.375}, "equal_relaxation_times": {"r²SCAN": -0.452, "PBEsol": -0.453, "LAK": -0.444, "HSE06": -0.472}}, "transverse_magnetoresistance_at_100_T_nm_percent": {"r²SCAN": 0.027, "PBEsol": 0.027, "LAK": 0.027, "HSE06": 0.028}}, "structure_in_r²SCAN": {"conventional_cell": {"lengths_A": [5.3541, 5.3541, 5.3541], "angles_deg": [90.0, 90.0, 90.0]}, "primitive_vectors_A": [[5.3541, 0.0, 0.0], [0.0, 5.3541, 0.0], [0.0, 0.0, 5.3541]], "fractional_sites": [["Nb", 0.25, 0.0, 0.5], ["Nb", 0.75, 0.0, 0.5], ["Nb", 0.5, 0.25, 0.0], ["Nb", 0.5, 0.75, 0.0], ["Nb", 0.0, 0.5, 0.25], ["Nb", 0.0, 0.5, 0.75], ["Bi", 0.0, 0.0, 0.0], ["Bi", 0.5, 0.5, 0.5]]}, "notes_on_the_results": {"doubts": ["The mean Hall coefficient's sign depends on the scattering: r²SCAN's for equal paths is the opposite of that for equal times, and so may be wrong.", "In r²SCAN its bands' parts of the mean Hall coefficient for equal paths nearly cancel, so unequal scattering could change even its sign.", "In PBEsol the Hall tensor's terms change sharply with energy, which our row of energies may not resolve, so at 295 K it may be 10% off or more."]}, "run_times": ["r²SCAN relaxation of the crystal, with a search for lower electronic states, in our DFT code (8 atoms): 58 s on 32 vCPUs (Intel Xeon).", "r²SCAN Fermi sheets at 295 K, with their orbits in a magnetic field, in our DFT code (8 atoms): 305 s on 16 vCPUs (AMD EPYC).", "r²SCAN Fermi sheets at 0 K, with their orbits in a magnetic field, in our DFT code, 2 runs (8 atoms): 22 to 27 s each on 16 vCPUs (Intel Xeon).", "PBEsol Fermi sheets at 295 K, with their orbits in a magnetic field, in our DFT code (8 atoms): 191 s on 16 vCPUs (AMD EPYC).", "LAK Fermi sheets at 295 K, with their orbits in a magnetic field, in our DFT code (8 atoms): 143 s on 16 vCPUs (AMD EPYC).", "LAK Fermi sheets at 0 K, with their orbits in a magnetic field, in our DFT code (8 atoms): 25 s on 16 vCPUs (Intel Xeon).", "HSE06 Fermi sheets at 295 K, with their orbits in a magnetic field, in our DFT code (8 atoms): 322 s on 16 vCPUs (Intel Xeon).", "r²SCAN with spin–orbit coupling Fermi sheets at 295 K, with their orbits in a magnetic field, in our DFT code, in which at least one calculation stopped for want of memory: 78 s on 16 vCPUs (Intel Xeon).", "r²SCAN with spin–orbit coupling Fermi sheets at 295 K, with their orbits in a magnetic field, in our DFT code (8 atoms): 31 s on 16 vCPUs (AMD EPYC).", "r²SCAN Fermi sheets at 295 K, for the sum over their triangles, in our DFT code, 2 runs (8 atoms): 127 to 217 s each on 16 vCPUs (AMD EPYC, Intel Xeon).", "PBEsol Fermi sheets at 295 K, for the sum over their triangles, in our DFT code (8 atoms): 86 s on 16 vCPUs (AMD EPYC).", "LAK Fermi sheets at 295 K, for the sum over their triangles, in our DFT code, 2 runs (8 atoms): 547 to 564 s each on 16 vCPUs (Intel Xeon).", "HSE06 Fermi sheets at 295 K, for the sum over their triangles, in our DFT code, 2 runs (8 atoms): 288 to 448 s each on 16 vCPUs (AMD EPYC, Intel Xeon).", "r²SCAN with spin–orbit coupling Fermi sheets at 295 K, for the sum over their triangles, in our DFT code, 2 runs (8 atoms): 358 to 397 s each on 16 vCPUs (AMD EPYC, Intel Xeon)."]}